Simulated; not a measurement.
{"formula": "Sr3MnAs3", "space_group": "Pnma", "property": "band gap", "method": {"name": "HSE06, without phonons or spin–orbit coupling", "program": "dft", "known_error": "In our tests HSE06 and r²SCAN disagreed on which magnets are half-metals, as on Co₂MnSi and Co₂FeSi, and we have no test of one spin's gap against measurement."}, "notes": ["The run keeps the crystal's symmetry, so it could miss a gap that needs orbitals or charges to order.", "HSE06 exaggerates a metal's splitting of the spins, and can make a half-metal of one that really has no such gap, or no moments.", "The remaining notes are on the crystal's structure and ground state.", "r²SCAN+rVV10 can give a metal moments that are too large, or that the real one lacks, and can choose the wrong order."], "structure": {"cell": {"a": 12.681, "b": 4.446, "c": 13.835}, "sites": [["Sr", "4c", 0.073, 0.25, 0.1058], ["Sr", "4c", 0.2769, 0.25, 0.2854], ["Sr", "4c", 0.3594, 0.25, 0.9913], ["Mn", "4c", 0.0527, 0.25, 0.7037], ["As", "4c", 0.0335, 0.25, 0.3434], ["As", "4c", 0.1003, 0.25, 0.8826], ["As", "4c", 0.234, 0.25, 0.6232]], "relaxed_in": "r²SCAN+rVV10", "starting_structure": "a calculated one from the Alexandria database"}, "values": {"band_gap_eV": 0.0, "gap_of_one_spin_eV": 2.12}, "ground_state": {"method": "r²SCAN+rVV10", "program": "dft", "energy_above_hull_meV_per_atom": 57, "band_gap_eV": 0.0, "magnetic_order": "ferromagnetic"}, "notes_on_the_results": {"notes": ["It is a half-metal in HSE06: the minority spin has a gap of 2.12 eV, with the Fermi level about 0.5 eV above the gap's lower edge.", "In r²SCAN+rVV10 it is a half-metal too."]}, "run_times": {"this_property": ["HSE06 single point with band energies (28 atoms, 12 k-points, bands at 9 k-points, spin-polarised): 1.7 min on 32 vCPUs (AMD EPYC).", "HSE06 single point (28 atoms, 12 k-points, spin-polarised): 77 s on 32 vCPUs (AMD EPYC).", "Together these used 96 vCPU-minutes."]}}